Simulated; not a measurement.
{"series": "the Ge vacancy in a stack of SiO₂ on strained Si₀.₇₅Ge₀.₂₅(001), by its depth at interface 2, strained Si₀.₇₅Ge₀.₂₅(001) under SiO₂", "what_changes": "its depth, and with it the local bonds and strain, and the potential of any built-in field, which in a glass is an accident of this small cell", "about": "These values are gathered from the members' own records, and the series may have further members that aren't given here. A pair of members is compared in the methods that have both. The methods disagree on it if two put it in opposite orders, each by more than any stated margin, and it's otherwise too close to tell if one is within that margin. Signs are counted likewise. A percentage is null where the mean size is within the margin. Agreement between methods doesn't show that they're right.", "quantities": [{"quantity": "the level +1/0, in eV over the valence edge of Si₀.₇₅Ge₀.₂₅", "methods_and_checks": ["Plane-wave PAW DFT, with waves that fade out about a cutoff of 510 eV and end at 561, the one k-point (¼, ¼, ¼) and 0.01 eV of Gaussian smearing. The meta-GGA r²SCAN and the screened hybrid HSE06 each relaxed all the atoms, at a fixed lattice. Each cell is a periodic stack of 200 to 350 atoms or so, and a charge's images are corrected for in a model of layered dielectrics. Each charge has the lowest form that a search found near that site with the charge kept at the defect. Where a level lies outside the stack's gap, one of its charges is only metastable, and may lie several eV over a form that gives its carrier to the bands. A layer's band edges are calculated apart, in the same functional on a k-mesh, and lined up by the potential at its inner atoms. They are the bulk material's, and lack a thin layer's confinement, though a monolayer's are those of the lone sheet. A crystal's have r²SCAN's shift from spin–orbit coupling, which nothing else has, and a glass's lie in the tails of its bands. Against 10 measured levels of dangling bonds at Si and SiC under SiO₂, HSE06 was 0.58 eV off on average (28% of the gap). That failed our check, as it did no better between like cases than predicting no change. On Si its +1/0 levels were on average 0.31 eV too low (28%), and its 0/−1 levels 0.13 eV too high (12%). On SiC those of a C adatom over a second-layer C, which may not be the measured centre, were 2.01 eV too high (62%). Against 46 measured levels of main-group defects in bulk crystals, placed in the middle of such stacks' channels, HSE06 gave a value for 43, and was 0.13 eV off on average (7% of the gap). That missed our marks, but beat predicting no change between like cases. Against 24 measured levels of transition metals placed likewise, HSE06 was 0.18 eV off on average (13% of the gap). That passed our check. Against 9 measured levels in insulators, which are less surely assigned, HSE06 gave a value for 7, and was 0.54 eV off on average (8% of the insulator's calculated gap), mostly too low. That missed our marks, but beat predicting no change between like cases. Against 36 measured valence offsets at insulators, HSE06 was 0.73 eV off on average (36% of their size), mostly too low. That missed our marks, but beat predicting no change between like cases. HSE06's isotropic hyperfine couplings were a median of 22% from 9 measured ones. That missed our marks, but beat predicting no change between like cases. On SiO₂ on strained Si₀.₇₅Ge₀.₂₅(001): The disorder of so small a cell leaves a built-in field of about 0.5 V/nm in the film, in HSE06, which shifts its levels with depth. The alloy's order has two planes of pure Si and two of half Ge in turn, which a trend with depth will follow. The three planes beside interface 2 have no Ge."], "members": [{"member": "4.7 Å into the Si₀.₇₅Ge₀.₂₅ from interface 2, strained Si₀.₇₅Ge₀.₂₅(001) under SiO₂ (at Ge31, which was bonded to three Si and one Ge)", "note": "In r²SCAN charge 0 lies 0.16 eV lower, by its relaxation alone, once the defect has moved to a site nearby, which isn't counted here. In HSE06's charge −1 a neighbouring Si has moved into the vacant site and left its own, which makes another defect. So a level between such a charge and another joins two different defects. A cell of twice the area moves HSE06's energy of charge −1 by +0.21 eV, so the values aren't converged to better than that.", "HSE06": -0.07, "HISS": 0.2, "TASK": -0.24, "r²SCAN": -0.17}, {"member": "6.1 Å into the Si₀.₇₅Ge₀.₂₅ from interface 2, strained Si₀.₇₅Ge₀.₂₅(001) under SiO₂ (at Ge39, which was bonded to three Si and one Ge)", "note": "In r²SCAN charge +2 lies 0.14 eV lower, by its relaxation alone, once the defect has moved to a site nearby, which isn't counted here. In r²SCAN charge +1 lies 0.16 eV lower, by its relaxation alone, once the defect has moved to a site nearby, which isn't counted here. In r²SCAN charge 0 lies 0.16 eV lower, by its relaxation alone, once the defect has moved to a site nearby, which isn't counted here. In r²SCAN charge −1 lies 0.20 eV lower, by its relaxation alone, once the defect has moved to a site nearby, which isn't counted here. In r²SCAN charge −2 lies 0.35 eV lower, by its relaxation alone, once the defect has moved to a site nearby, which isn't counted here. In r²SCAN charge −3 lies 0.11 eV lower, by its relaxation alone, once the defect has moved to a site nearby, which isn't counted here. A cell of twice the area moves HSE06's energy of charge −1 by +0.16 eV and −2 by +0.18 eV, so the values aren't converged to better than that.", "HSE06": -0.01, "HISS": 0.28, "TASK": -0.22, "r²SCAN": -0.16}], "agreement": {"margin": 0.05, "HISS against HSE06": {"on_each_member's_sign": {"agree": 0, "disagree": 1, "too_close_to_tell": 1}, "on_each_pair's_order": {"agree": 1, "disagree": 0}, "mean_difference": 0.28, "mean_absolute_difference_as_percent_of_the_mean_size": null, "mean_absolute_difference_in_changes_between_members_as_percent_of_their_mean_size": 33.3}, "TASK against HSE06": {"on_each_member's_sign": {"agree": 1, "disagree": 0, "too_close_to_tell": 1}, "on_each_pair's_order": {"agree": 0, "disagree": 0, "too_close_to_tell": 1}, "mean_difference": -0.19, "mean_absolute_difference_as_percent_of_the_mean_size": null, "mean_absolute_difference_in_changes_between_members_as_percent_of_their_mean_size": 66.7}, "r²SCAN against HSE06": {"on_each_member's_sign": {"agree": 1, "disagree": 0, "too_close_to_tell": 1}, "on_each_pair's_order": {"agree": 0, "disagree": 0, "too_close_to_tell": 1}, "mean_difference": -0.125, "mean_absolute_difference_as_percent_of_the_mean_size": null, "mean_absolute_difference_in_changes_between_members_as_percent_of_their_mean_size": 83.3}}}, {"quantity": "the level 0/−1, in eV over the valence edge of Si₀.₇₅Ge₀.₂₅", "methods_and_checks": ["Plane-wave PAW DFT, with waves that fade out about a cutoff of 510 eV and end at 561, the one k-point (¼, ¼, ¼) and 0.01 eV of Gaussian smearing. The meta-GGA r²SCAN and the screened hybrid HSE06 each relaxed all the atoms, at a fixed lattice. Each cell is a periodic stack of 200 to 350 atoms or so, and a charge's images are corrected for in a model of layered dielectrics. Each charge has the lowest form that a search found near that site with the charge kept at the defect. Where a level lies outside the stack's gap, one of its charges is only metastable, and may lie several eV over a form that gives its carrier to the bands. A layer's band edges are calculated apart, in the same functional on a k-mesh, and lined up by the potential at its inner atoms. They are the bulk material's, and lack a thin layer's confinement, though a monolayer's are those of the lone sheet. A crystal's have r²SCAN's shift from spin–orbit coupling, which nothing else has, and a glass's lie in the tails of its bands. Against 10 measured levels of dangling bonds at Si and SiC under SiO₂, HSE06 was 0.58 eV off on average (28% of the gap). That failed our check, as it did no better between like cases than predicting no change. On Si its +1/0 levels were on average 0.31 eV too low (28%), and its 0/−1 levels 0.13 eV too high (12%). On SiC those of a C adatom over a second-layer C, which may not be the measured centre, were 2.01 eV too high (62%). Against 46 measured levels of main-group defects in bulk crystals, placed in the middle of such stacks' channels, HSE06 gave a value for 43, and was 0.13 eV off on average (7% of the gap). That missed our marks, but beat predicting no change between like cases. Against 24 measured levels of transition metals placed likewise, HSE06 was 0.18 eV off on average (13% of the gap). That passed our check. Against 9 measured levels in insulators, which are less surely assigned, HSE06 gave a value for 7, and was 0.54 eV off on average (8% of the insulator's calculated gap), mostly too low. That missed our marks, but beat predicting no change between like cases. Against 36 measured valence offsets at insulators, HSE06 was 0.73 eV off on average (36% of their size), mostly too low. That missed our marks, but beat predicting no change between like cases. HSE06's isotropic hyperfine couplings were a median of 22% from 9 measured ones. That missed our marks, but beat predicting no change between like cases. On SiO₂ on strained Si₀.₇₅Ge₀.₂₅(001): The disorder of so small a cell leaves a built-in field of about 0.5 V/nm in the film, in HSE06, which shifts its levels with depth. The alloy's order has two planes of pure Si and two of half Ge in turn, which a trend with depth will follow. The three planes beside interface 2 have no Ge."], "members": [{"member": "4.7 Å into the Si₀.₇₅Ge₀.₂₅ from interface 2, strained Si₀.₇₅Ge₀.₂₅(001) under SiO₂ (at Ge31, which was bonded to three Si and one Ge)", "note": "In r²SCAN charge 0 lies 0.16 eV lower, by its relaxation alone, once the defect has moved to a site nearby, which isn't counted here. In HSE06's charge −1 a neighbouring Si has moved into the vacant site and left its own, which makes another defect. So a level between such a charge and another joins two different defects. A cell of twice the area moves HSE06's energy of charge −1 by +0.21 eV, so the values aren't converged to better than that.", "HSE06": 0.26, "HISS": 0.39, "TASK": 0.03, "r²SCAN": 0.08}, {"member": "6.1 Å into the Si₀.₇₅Ge₀.₂₅ from interface 2, strained Si₀.₇₅Ge₀.₂₅(001) under SiO₂ (at Ge39, which was bonded to three Si and one Ge)", "note": "In r²SCAN charge +2 lies 0.14 eV lower, by its relaxation alone, once the defect has moved to a site nearby, which isn't counted here. In r²SCAN charge +1 lies 0.16 eV lower, by its relaxation alone, once the defect has moved to a site nearby, which isn't counted here. In r²SCAN charge 0 lies 0.16 eV lower, by its relaxation alone, once the defect has moved to a site nearby, which isn't counted here. In r²SCAN charge −1 lies 0.20 eV lower, by its relaxation alone, once the defect has moved to a site nearby, which isn't counted here. In r²SCAN charge −2 lies 0.35 eV lower, by its relaxation alone, once the defect has moved to a site nearby, which isn't counted here. In r²SCAN charge −3 lies 0.11 eV lower, by its relaxation alone, once the defect has moved to a site nearby, which isn't counted here. A cell of twice the area moves HSE06's energy of charge −1 by +0.16 eV and −2 by +0.18 eV, so the values aren't converged to better than that.", "HSE06": 0.45, "HISS": 0.66, "TASK": 0.31, "r²SCAN": 0.23}], "agreement": {"margin": 0.05, "HISS against HSE06": {"on_each_member's_sign": {"agree": 2, "disagree": 0}, "on_each_pair's_order": {"agree": 1, "disagree": 0}, "mean_difference": 0.17, "mean_absolute_difference_as_percent_of_the_mean_size": 47.9, "mean_absolute_difference_in_changes_between_members_as_percent_of_their_mean_size": 42.1}, "TASK against HSE06": {"on_each_member's_sign": {"agree": 1, "disagree": 0, "too_close_to_tell": 1}, "on_each_pair's_order": {"agree": 1, "disagree": 0}, "mean_difference": -0.185, "mean_absolute_difference_as_percent_of_the_mean_size": 52.1, "mean_absolute_difference_in_changes_between_members_as_percent_of_their_mean_size": 47.4}, "r²SCAN against HSE06": {"on_each_member's_sign": {"agree": 2, "disagree": 0}, "on_each_pair's_order": {"agree": 1, "disagree": 0}, "mean_difference": -0.2, "mean_absolute_difference_as_percent_of_the_mean_size": 56.3, "mean_absolute_difference_in_changes_between_members_as_percent_of_their_mean_size": 21.1}}}, {"quantity": "the level −1/−2, in eV over the valence edge of Si₀.₇₅Ge₀.₂₅", "methods_and_checks": ["Plane-wave PAW DFT, with waves that fade out about a cutoff of 510 eV and end at 561, the one k-point (¼, ¼, ¼) and 0.01 eV of Gaussian smearing. The meta-GGA r²SCAN and the screened hybrid HSE06 each relaxed all the atoms, at a fixed lattice. Each cell is a periodic stack of 200 to 350 atoms or so, and a charge's images are corrected for in a model of layered dielectrics. Each charge has the lowest form that a search found near that site with the charge kept at the defect. Where a level lies outside the stack's gap, one of its charges is only metastable, and may lie several eV over a form that gives its carrier to the bands. A layer's band edges are calculated apart, in the same functional on a k-mesh, and lined up by the potential at its inner atoms. They are the bulk material's, and lack a thin layer's confinement, though a monolayer's are those of the lone sheet. A crystal's have r²SCAN's shift from spin–orbit coupling, which nothing else has, and a glass's lie in the tails of its bands. Against 10 measured levels of dangling bonds at Si and SiC under SiO₂, HSE06 was 0.58 eV off on average (28% of the gap). That failed our check, as it did no better between like cases than predicting no change. On Si its +1/0 levels were on average 0.31 eV too low (28%), and its 0/−1 levels 0.13 eV too high (12%). On SiC those of a C adatom over a second-layer C, which may not be the measured centre, were 2.01 eV too high (62%). Against 46 measured levels of main-group defects in bulk crystals, placed in the middle of such stacks' channels, HSE06 gave a value for 43, and was 0.13 eV off on average (7% of the gap). That missed our marks, but beat predicting no change between like cases. Against 24 measured levels of transition metals placed likewise, HSE06 was 0.18 eV off on average (13% of the gap). That passed our check. Against 9 measured levels in insulators, which are less surely assigned, HSE06 gave a value for 7, and was 0.54 eV off on average (8% of the insulator's calculated gap), mostly too low. That missed our marks, but beat predicting no change between like cases. Against 36 measured valence offsets at insulators, HSE06 was 0.73 eV off on average (36% of their size), mostly too low. That missed our marks, but beat predicting no change between like cases. HSE06's isotropic hyperfine couplings were a median of 22% from 9 measured ones. That missed our marks, but beat predicting no change between like cases. On SiO₂ on strained Si₀.₇₅Ge₀.₂₅(001): The disorder of so small a cell leaves a built-in field of about 0.5 V/nm in the film, in HSE06, which shifts its levels with depth. The alloy's order has two planes of pure Si and two of half Ge in turn, which a trend with depth will follow. The three planes beside interface 2 have no Ge."], "members": [{"member": "4.7 Å into the Si₀.₇₅Ge₀.₂₅ from interface 2, strained Si₀.₇₅Ge₀.₂₅(001) under SiO₂ (at Ge31, which was bonded to three Si and one Ge)", "note": "In r²SCAN charge 0 lies 0.16 eV lower, by its relaxation alone, once the defect has moved to a site nearby, which isn't counted here. In HSE06's charge −1 a neighbouring Si has moved into the vacant site and left its own, which makes another defect. So a level between such a charge and another joins two different defects. A cell of twice the area moves HSE06's energy of charge −1 by +0.21 eV, so the values aren't converged to better than that.", "HSE06": 0.81, "HISS": 1.15, "TASK": 0.69, "r²SCAN": 0.6}, {"member": "6.1 Å into the Si₀.₇₅Ge₀.₂₅ from interface 2, strained Si₀.₇₅Ge₀.₂₅(001) under SiO₂ (at Ge39, which was bonded to three Si and one Ge)", "note": "In r²SCAN charge +2 lies 0.14 eV lower, by its relaxation alone, once the defect has moved to a site nearby, which isn't counted here. In r²SCAN charge +1 lies 0.16 eV lower, by its relaxation alone, once the defect has moved to a site nearby, which isn't counted here. In r²SCAN charge 0 lies 0.16 eV lower, by its relaxation alone, once the defect has moved to a site nearby, which isn't counted here. In r²SCAN charge −1 lies 0.20 eV lower, by its relaxation alone, once the defect has moved to a site nearby, which isn't counted here. In r²SCAN charge −2 lies 0.35 eV lower, by its relaxation alone, once the defect has moved to a site nearby, which isn't counted here. In r²SCAN charge −3 lies 0.11 eV lower, by its relaxation alone, once the defect has moved to a site nearby, which isn't counted here. A cell of twice the area moves HSE06's energy of charge −1 by +0.16 eV and −2 by +0.18 eV, so the values aren't converged to better than that.", "HSE06": 0.75, "HISS": 1.06, "TASK": 0.57, "r²SCAN": 0.6}], "agreement": {"margin": 0.05, "HISS against HSE06": {"on_each_member's_sign": {"agree": 2, "disagree": 0}, "on_each_pair's_order": {"agree": 1, "disagree": 0}, "mean_difference": 0.325, "mean_absolute_difference_as_percent_of_the_mean_size": 41.7, "mean_absolute_difference_in_changes_between_members_as_percent_of_their_mean_size": 50.0}, "TASK against HSE06": {"on_each_member's_sign": {"agree": 2, "disagree": 0}, "on_each_pair's_order": {"agree": 1, "disagree": 0}, "mean_difference": -0.15, "mean_absolute_difference_as_percent_of_the_mean_size": 19.2, "mean_absolute_difference_in_changes_between_members_as_percent_of_their_mean_size": 100.0}, "r²SCAN against HSE06": {"on_each_member's_sign": {"agree": 2, "disagree": 0}, "on_each_pair's_order": {"agree": 0, "disagree": 0, "too_close_to_tell": 1}, "mean_difference": -0.18, "mean_absolute_difference_as_percent_of_the_mean_size": 23.1, "mean_absolute_difference_in_changes_between_members_as_percent_of_their_mean_size": 100.0}}}, {"quantity": "the formation energy of charge +1, in eV, with atoms exchanged with their elements and the Fermi level at the valence edge of Si₀.₇₅Ge₀.₂₅", "methods_and_checks": ["Plane-wave PAW DFT, with waves that fade out about a cutoff of 510 eV and end at 561, the one k-point (¼, ¼, ¼) and 0.01 eV of Gaussian smearing. The meta-GGA r²SCAN and the screened hybrid HSE06 each relaxed all the atoms, at a fixed lattice. Each cell is a periodic stack of 200 to 350 atoms or so, and a charge's images are corrected for in a model of layered dielectrics. Each charge has the lowest form that a search found near that site with the charge kept at the defect. Where a level lies outside the stack's gap, one of its charges is only metastable, and may lie several eV over a form that gives its carrier to the bands. A layer's band edges are calculated apart, in the same functional on a k-mesh, and lined up by the potential at its inner atoms. They are the bulk material's, and lack a thin layer's confinement, though a monolayer's are those of the lone sheet. A crystal's have r²SCAN's shift from spin–orbit coupling, which nothing else has, and a glass's lie in the tails of its bands. Against 10 measured levels of dangling bonds at Si and SiC under SiO₂, HSE06 was 0.58 eV off on average (28% of the gap). That failed our check, as it did no better between like cases than predicting no change. On Si its +1/0 levels were on average 0.31 eV too low (28%), and its 0/−1 levels 0.13 eV too high (12%). On SiC those of a C adatom over a second-layer C, which may not be the measured centre, were 2.01 eV too high (62%). Against 46 measured levels of main-group defects in bulk crystals, placed in the middle of such stacks' channels, HSE06 gave a value for 43, and was 0.13 eV off on average (7% of the gap). That missed our marks, but beat predicting no change between like cases. Against 24 measured levels of transition metals placed likewise, HSE06 was 0.18 eV off on average (13% of the gap). That passed our check. Against 9 measured levels in insulators, which are less surely assigned, HSE06 gave a value for 7, and was 0.54 eV off on average (8% of the insulator's calculated gap), mostly too low. That missed our marks, but beat predicting no change between like cases. Against 36 measured valence offsets at insulators, HSE06 was 0.73 eV off on average (36% of their size), mostly too low. That missed our marks, but beat predicting no change between like cases. HSE06's isotropic hyperfine couplings were a median of 22% from 9 measured ones. That missed our marks, but beat predicting no change between like cases. On SiO₂ on strained Si₀.₇₅Ge₀.₂₅(001): The disorder of so small a cell leaves a built-in field of about 0.5 V/nm in the film, in HSE06, which shifts its levels with depth. The alloy's order has two planes of pure Si and two of half Ge in turn, which a trend with depth will follow. The three planes beside interface 2 have no Ge."], "members": [{"member": "4.7 Å into the Si₀.₇₅Ge₀.₂₅ from interface 2, strained Si₀.₇₅Ge₀.₂₅(001) under SiO₂ (at Ge31, which was bonded to three Si and one Ge)", "note": "In r²SCAN charge 0 lies 0.16 eV lower, by its relaxation alone, once the defect has moved to a site nearby, which isn't counted here. In HSE06's charge −1 a neighbouring Si has moved into the vacant site and left its own, which makes another defect. So a level between such a charge and another joins two different defects. A cell of twice the area moves HSE06's energy of charge −1 by +0.21 eV, so the values aren't converged to better than that.", "HSE06": 3.72, "HISS": 4.09, "r²SCAN": 3.64}, {"member": "6.1 Å into the Si₀.₇₅Ge₀.₂₅ from interface 2, strained Si₀.₇₅Ge₀.₂₅(001) under SiO₂ (at Ge39, which was bonded to three Si and one Ge)", "note": "In r²SCAN charge +2 lies 0.14 eV lower, by its relaxation alone, once the defect has moved to a site nearby, which isn't counted here. In r²SCAN charge +1 lies 0.16 eV lower, by its relaxation alone, once the defect has moved to a site nearby, which isn't counted here. In r²SCAN charge 0 lies 0.16 eV lower, by its relaxation alone, once the defect has moved to a site nearby, which isn't counted here. In r²SCAN charge −1 lies 0.20 eV lower, by its relaxation alone, once the defect has moved to a site nearby, which isn't counted here. In r²SCAN charge −2 lies 0.35 eV lower, by its relaxation alone, once the defect has moved to a site nearby, which isn't counted here. In r²SCAN charge −3 lies 0.11 eV lower, by its relaxation alone, once the defect has moved to a site nearby, which isn't counted here. A cell of twice the area moves HSE06's energy of charge −1 by +0.16 eV and −2 by +0.18 eV, so the values aren't converged to better than that.", "HSE06": 3.86, "HISS": 4.18, "r²SCAN": 3.8}], "agreement": {"margin": 0.05, "all methods": {"on_each_member's_sign": {"agree": 2, "disagree": 0}, "on_each_pair's_order": {"agree": 1, "disagree": 0}}, "HISS against HSE06": {"on_each_member's_sign": {"agree": 2, "disagree": 0}, "on_each_pair's_order": {"agree": 1, "disagree": 0}, "mean_difference": 0.345, "mean_absolute_difference_as_percent_of_the_mean_size": 9.1, "mean_absolute_difference_in_changes_between_members_as_percent_of_their_mean_size": 35.7}, "r²SCAN against HSE06": {"on_each_member's_sign": {"agree": 2, "disagree": 0}, "on_each_pair's_order": {"agree": 1, "disagree": 0}, "mean_difference": -0.07, "mean_absolute_difference_as_percent_of_the_mean_size": 1.8, "mean_absolute_difference_in_changes_between_members_as_percent_of_their_mean_size": 14.3}}}, {"quantity": "the formation energy of charge 0, in eV, with atoms exchanged with their elements", "methods_and_checks": ["Plane-wave PAW DFT, with waves that fade out about a cutoff of 510 eV and end at 561, the one k-point (¼, ¼, ¼) and 0.01 eV of Gaussian smearing. The meta-GGA r²SCAN and the screened hybrid HSE06 each relaxed all the atoms, at a fixed lattice. Each cell is a periodic stack of 200 to 350 atoms or so, and a charge's images are corrected for in a model of layered dielectrics. Each charge has the lowest form that a search found near that site with the charge kept at the defect. Where a level lies outside the stack's gap, one of its charges is only metastable, and may lie several eV over a form that gives its carrier to the bands. A layer's band edges are calculated apart, in the same functional on a k-mesh, and lined up by the potential at its inner atoms. They are the bulk material's, and lack a thin layer's confinement, though a monolayer's are those of the lone sheet. A crystal's have r²SCAN's shift from spin–orbit coupling, which nothing else has, and a glass's lie in the tails of its bands. Against 10 measured levels of dangling bonds at Si and SiC under SiO₂, HSE06 was 0.58 eV off on average (28% of the gap). That failed our check, as it did no better between like cases than predicting no change. On Si its +1/0 levels were on average 0.31 eV too low (28%), and its 0/−1 levels 0.13 eV too high (12%). On SiC those of a C adatom over a second-layer C, which may not be the measured centre, were 2.01 eV too high (62%). Against 46 measured levels of main-group defects in bulk crystals, placed in the middle of such stacks' channels, HSE06 gave a value for 43, and was 0.13 eV off on average (7% of the gap). That missed our marks, but beat predicting no change between like cases. Against 24 measured levels of transition metals placed likewise, HSE06 was 0.18 eV off on average (13% of the gap). That passed our check. Against 9 measured levels in insulators, which are less surely assigned, HSE06 gave a value for 7, and was 0.54 eV off on average (8% of the insulator's calculated gap), mostly too low. That missed our marks, but beat predicting no change between like cases. Against 36 measured valence offsets at insulators, HSE06 was 0.73 eV off on average (36% of their size), mostly too low. That missed our marks, but beat predicting no change between like cases. HSE06's isotropic hyperfine couplings were a median of 22% from 9 measured ones. That missed our marks, but beat predicting no change between like cases. On SiO₂ on strained Si₀.₇₅Ge₀.₂₅(001): The disorder of so small a cell leaves a built-in field of about 0.5 V/nm in the film, in HSE06, which shifts its levels with depth. The alloy's order has two planes of pure Si and two of half Ge in turn, which a trend with depth will follow. The three planes beside interface 2 have no Ge."], "members": [{"member": "4.7 Å into the Si₀.₇₅Ge₀.₂₅ from interface 2, strained Si₀.₇₅Ge₀.₂₅(001) under SiO₂ (at Ge31, which was bonded to three Si and one Ge)", "note": "In r²SCAN charge 0 lies 0.16 eV lower, by its relaxation alone, once the defect has moved to a site nearby, which isn't counted here. In HSE06's charge −1 a neighbouring Si has moved into the vacant site and left its own, which makes another defect. So a level between such a charge and another joins two different defects. A cell of twice the area moves HSE06's energy of charge −1 by +0.21 eV, so the values aren't converged to better than that.", "HSE06": 3.65, "HISS": 4.29, "r²SCAN": 3.48}, {"member": "6.1 Å into the Si₀.₇₅Ge₀.₂₅ from interface 2, strained Si₀.₇₅Ge₀.₂₅(001) under SiO₂ (at Ge39, which was bonded to three Si and one Ge)", "note": "In r²SCAN charge +2 lies 0.14 eV lower, by its relaxation alone, once the defect has moved to a site nearby, which isn't counted here. In r²SCAN charge +1 lies 0.16 eV lower, by its relaxation alone, once the defect has moved to a site nearby, which isn't counted here. In r²SCAN charge 0 lies 0.16 eV lower, by its relaxation alone, once the defect has moved to a site nearby, which isn't counted here. In r²SCAN charge −1 lies 0.20 eV lower, by its relaxation alone, once the defect has moved to a site nearby, which isn't counted here. In r²SCAN charge −2 lies 0.35 eV lower, by its relaxation alone, once the defect has moved to a site nearby, which isn't counted here. In r²SCAN charge −3 lies 0.11 eV lower, by its relaxation alone, once the defect has moved to a site nearby, which isn't counted here. A cell of twice the area moves HSE06's energy of charge −1 by +0.16 eV and −2 by +0.18 eV, so the values aren't converged to better than that.", "HSE06": 3.85, "HISS": 4.46, "r²SCAN": 3.64}], "agreement": {"margin": 0.05, "all methods": {"on_each_member's_sign": {"agree": 2, "disagree": 0}, "on_each_pair's_order": {"agree": 1, "disagree": 0}}, "HISS against HSE06": {"on_each_member's_sign": {"agree": 2, "disagree": 0}, "on_each_pair's_order": {"agree": 1, "disagree": 0}, "mean_difference": 0.625, "mean_absolute_difference_as_percent_of_the_mean_size": 16.7, "mean_absolute_difference_in_changes_between_members_as_percent_of_their_mean_size": 15.0}, "r²SCAN against HSE06": {"on_each_member's_sign": {"agree": 2, "disagree": 0}, "on_each_pair's_order": {"agree": 1, "disagree": 0}, "mean_difference": -0.19, "mean_absolute_difference_as_percent_of_the_mean_size": 5.1, "mean_absolute_difference_in_changes_between_members_as_percent_of_their_mean_size": 20.0}}}, {"quantity": "the formation energy of charge −1, in eV, with atoms exchanged with their elements and the Fermi level at the valence edge of Si₀.₇₅Ge₀.₂₅", "methods_and_checks": ["Plane-wave PAW DFT, with waves that fade out about a cutoff of 510 eV and end at 561, the one k-point (¼, ¼, ¼) and 0.01 eV of Gaussian smearing. The meta-GGA r²SCAN and the screened hybrid HSE06 each relaxed all the atoms, at a fixed lattice. Each cell is a periodic stack of 200 to 350 atoms or so, and a charge's images are corrected for in a model of layered dielectrics. Each charge has the lowest form that a search found near that site with the charge kept at the defect. Where a level lies outside the stack's gap, one of its charges is only metastable, and may lie several eV over a form that gives its carrier to the bands. A layer's band edges are calculated apart, in the same functional on a k-mesh, and lined up by the potential at its inner atoms. They are the bulk material's, and lack a thin layer's confinement, though a monolayer's are those of the lone sheet. A crystal's have r²SCAN's shift from spin–orbit coupling, which nothing else has, and a glass's lie in the tails of its bands. Against 10 measured levels of dangling bonds at Si and SiC under SiO₂, HSE06 was 0.58 eV off on average (28% of the gap). That failed our check, as it did no better between like cases than predicting no change. On Si its +1/0 levels were on average 0.31 eV too low (28%), and its 0/−1 levels 0.13 eV too high (12%). On SiC those of a C adatom over a second-layer C, which may not be the measured centre, were 2.01 eV too high (62%). Against 46 measured levels of main-group defects in bulk crystals, placed in the middle of such stacks' channels, HSE06 gave a value for 43, and was 0.13 eV off on average (7% of the gap). That missed our marks, but beat predicting no change between like cases. Against 24 measured levels of transition metals placed likewise, HSE06 was 0.18 eV off on average (13% of the gap). That passed our check. Against 9 measured levels in insulators, which are less surely assigned, HSE06 gave a value for 7, and was 0.54 eV off on average (8% of the insulator's calculated gap), mostly too low. That missed our marks, but beat predicting no change between like cases. Against 36 measured valence offsets at insulators, HSE06 was 0.73 eV off on average (36% of their size), mostly too low. That missed our marks, but beat predicting no change between like cases. HSE06's isotropic hyperfine couplings were a median of 22% from 9 measured ones. That missed our marks, but beat predicting no change between like cases. On SiO₂ on strained Si₀.₇₅Ge₀.₂₅(001): The disorder of so small a cell leaves a built-in field of about 0.5 V/nm in the film, in HSE06, which shifts its levels with depth. The alloy's order has two planes of pure Si and two of half Ge in turn, which a trend with depth will follow. The three planes beside interface 2 have no Ge."], "members": [{"member": "4.7 Å into the Si₀.₇₅Ge₀.₂₅ from interface 2, strained Si₀.₇₅Ge₀.₂₅(001) under SiO₂ (at Ge31, which was bonded to three Si and one Ge)", "note": "In r²SCAN charge 0 lies 0.16 eV lower, by its relaxation alone, once the defect has moved to a site nearby, which isn't counted here. In HSE06's charge −1 a neighbouring Si has moved into the vacant site and left its own, which makes another defect. So a level between such a charge and another joins two different defects. A cell of twice the area moves HSE06's energy of charge −1 by +0.21 eV, so the values aren't converged to better than that.", "HSE06": 3.92, "HISS": 4.68, "r²SCAN": 3.56}, {"member": "6.1 Å into the Si₀.₇₅Ge₀.₂₅ from interface 2, strained Si₀.₇₅Ge₀.₂₅(001) under SiO₂ (at Ge39, which was bonded to three Si and one Ge)", "note": "In r²SCAN charge +2 lies 0.14 eV lower, by its relaxation alone, once the defect has moved to a site nearby, which isn't counted here. In r²SCAN charge +1 lies 0.16 eV lower, by its relaxation alone, once the defect has moved to a site nearby, which isn't counted here. In r²SCAN charge 0 lies 0.16 eV lower, by its relaxation alone, once the defect has moved to a site nearby, which isn't counted here. In r²SCAN charge −1 lies 0.20 eV lower, by its relaxation alone, once the defect has moved to a site nearby, which isn't counted here. In r²SCAN charge −2 lies 0.35 eV lower, by its relaxation alone, once the defect has moved to a site nearby, which isn't counted here. In r²SCAN charge −3 lies 0.11 eV lower, by its relaxation alone, once the defect has moved to a site nearby, which isn't counted here. A cell of twice the area moves HSE06's energy of charge −1 by +0.16 eV and −2 by +0.18 eV, so the values aren't converged to better than that.", "HSE06": 4.3, "HISS": 5.13, "r²SCAN": 3.87}], "agreement": {"margin": 0.05, "all methods": {"on_each_member's_sign": {"agree": 2, "disagree": 0}, "on_each_pair's_order": {"agree": 1, "disagree": 0}}, "HISS against HSE06": {"on_each_member's_sign": {"agree": 2, "disagree": 0}, "on_each_pair's_order": {"agree": 1, "disagree": 0}, "mean_difference": 0.795, "mean_absolute_difference_as_percent_of_the_mean_size": 19.3, "mean_absolute_difference_in_changes_between_members_as_percent_of_their_mean_size": 18.4}, "r²SCAN against HSE06": {"on_each_member's_sign": {"agree": 2, "disagree": 0}, "on_each_pair's_order": {"agree": 1, "disagree": 0}, "mean_difference": -0.395, "mean_absolute_difference_as_percent_of_the_mean_size": 9.6, "mean_absolute_difference_in_changes_between_members_as_percent_of_their_mean_size": 18.4}}}, {"quantity": "the formation energy of charge −2, in eV, with atoms exchanged with their elements and the Fermi level at the valence edge of Si₀.₇₅Ge₀.₂₅", "methods_and_checks": ["Plane-wave PAW DFT, with waves that fade out about a cutoff of 510 eV and end at 561, the one k-point (¼, ¼, ¼) and 0.01 eV of Gaussian smearing. The meta-GGA r²SCAN and the screened hybrid HSE06 each relaxed all the atoms, at a fixed lattice. Each cell is a periodic stack of 200 to 350 atoms or so, and a charge's images are corrected for in a model of layered dielectrics. Each charge has the lowest form that a search found near that site with the charge kept at the defect. Where a level lies outside the stack's gap, one of its charges is only metastable, and may lie several eV over a form that gives its carrier to the bands. A layer's band edges are calculated apart, in the same functional on a k-mesh, and lined up by the potential at its inner atoms. They are the bulk material's, and lack a thin layer's confinement, though a monolayer's are those of the lone sheet. A crystal's have r²SCAN's shift from spin–orbit coupling, which nothing else has, and a glass's lie in the tails of its bands. Against 10 measured levels of dangling bonds at Si and SiC under SiO₂, HSE06 was 0.58 eV off on average (28% of the gap). That failed our check, as it did no better between like cases than predicting no change. On Si its +1/0 levels were on average 0.31 eV too low (28%), and its 0/−1 levels 0.13 eV too high (12%). On SiC those of a C adatom over a second-layer C, which may not be the measured centre, were 2.01 eV too high (62%). Against 46 measured levels of main-group defects in bulk crystals, placed in the middle of such stacks' channels, HSE06 gave a value for 43, and was 0.13 eV off on average (7% of the gap). That missed our marks, but beat predicting no change between like cases. Against 24 measured levels of transition metals placed likewise, HSE06 was 0.18 eV off on average (13% of the gap). That passed our check. Against 9 measured levels in insulators, which are less surely assigned, HSE06 gave a value for 7, and was 0.54 eV off on average (8% of the insulator's calculated gap), mostly too low. That missed our marks, but beat predicting no change between like cases. Against 36 measured valence offsets at insulators, HSE06 was 0.73 eV off on average (36% of their size), mostly too low. That missed our marks, but beat predicting no change between like cases. HSE06's isotropic hyperfine couplings were a median of 22% from 9 measured ones. That missed our marks, but beat predicting no change between like cases. On SiO₂ on strained Si₀.₇₅Ge₀.₂₅(001): The disorder of so small a cell leaves a built-in field of about 0.5 V/nm in the film, in HSE06, which shifts its levels with depth. The alloy's order has two planes of pure Si and two of half Ge in turn, which a trend with depth will follow. The three planes beside interface 2 have no Ge."], "members": [{"member": "4.7 Å into the Si₀.₇₅Ge₀.₂₅ from interface 2, strained Si₀.₇₅Ge₀.₂₅(001) under SiO₂ (at Ge31, which was bonded to three Si and one Ge)", "note": "In r²SCAN charge 0 lies 0.16 eV lower, by its relaxation alone, once the defect has moved to a site nearby, which isn't counted here. In HSE06's charge −1 a neighbouring Si has moved into the vacant site and left its own, which makes another defect. So a level between such a charge and another joins two different defects. A cell of twice the area moves HSE06's energy of charge −1 by +0.21 eV, so the values aren't converged to better than that.", "HSE06": 4.73, "HISS": 5.83, "r²SCAN": 4.16}, {"member": "6.1 Å into the Si₀.₇₅Ge₀.₂₅ from interface 2, strained Si₀.₇₅Ge₀.₂₅(001) under SiO₂ (at Ge39, which was bonded to three Si and one Ge)", "note": "In r²SCAN charge +2 lies 0.14 eV lower, by its relaxation alone, once the defect has moved to a site nearby, which isn't counted here. In r²SCAN charge +1 lies 0.16 eV lower, by its relaxation alone, once the defect has moved to a site nearby, which isn't counted here. In r²SCAN charge 0 lies 0.16 eV lower, by its relaxation alone, once the defect has moved to a site nearby, which isn't counted here. In r²SCAN charge −1 lies 0.20 eV lower, by its relaxation alone, once the defect has moved to a site nearby, which isn't counted here. In r²SCAN charge −2 lies 0.35 eV lower, by its relaxation alone, once the defect has moved to a site nearby, which isn't counted here. In r²SCAN charge −3 lies 0.11 eV lower, by its relaxation alone, once the defect has moved to a site nearby, which isn't counted here. A cell of twice the area moves HSE06's energy of charge −1 by +0.16 eV and −2 by +0.18 eV, so the values aren't converged to better than that.", "HSE06": 5.05, "HISS": 6.19, "r²SCAN": 4.48}], "agreement": {"margin": 0.05, "all methods": {"on_each_member's_sign": {"agree": 2, "disagree": 0}, "on_each_pair's_order": {"agree": 1, "disagree": 0}}, "HISS against HSE06": {"on_each_member's_sign": {"agree": 2, "disagree": 0}, "on_each_pair's_order": {"agree": 1, "disagree": 0}, "mean_difference": 1.12, "mean_absolute_difference_as_percent_of_the_mean_size": 22.9, "mean_absolute_difference_in_changes_between_members_as_percent_of_their_mean_size": 12.5}, "r²SCAN against HSE06": {"on_each_member's_sign": {"agree": 2, "disagree": 0}, "on_each_pair's_order": {"agree": 1, "disagree": 0}, "mean_difference": -0.57, "mean_absolute_difference_as_percent_of_the_mean_size": 11.7, "mean_absolute_difference_in_changes_between_members_as_percent_of_their_mean_size": 0.0}}}]}